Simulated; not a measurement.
{"formula": "RhAl6", "space_group": "Cmcm", "property": "relaxed structure and formation energy", "method": {"name": "r²SCAN", "program": "dft", "known_error": "On alloys and other crystals with few anions or none in our tests, it missed measured formation enthalpies by 0.05 eV per atom and volumes by 1.5% on average. Its competing phases and elements may have used any of our builds. Put on one zero, their energies agreed within 0.13 meV per atom in nine of ten, but about one magnetic run in fifty ended in another state."}, "notes": ["A learned potential took the relaxation's first steps, and DFT finished it. No distortion of lower symmetry was looked for, except any that an order of spins or orbitals brings, so the crystal may be unstable against one.", "The hull is built from a list of measured and predicted phases of these elements, in the same method. Most of those were relaxed by a learned potential and then loosely by DFT, which in a few left the potential's cell as it was.", "In our tests the cohesive energies of 22 transition metals missed by 0.4 eV per atom on average, and a compound carries its elements' errors in proportion.", "The states at the Fermi level are averaged over about 0.1 eV.", "A label such as Al1 counts that element's sites, in the structure's order.", "The formation energy is relative to fcc Rh and fcc Al.", "Our list of phases has no other structure of this formula, so none was compared."], "values": {"formation_energy_eV_per_atom": -0.352, "energy_above_hull_meV_per_atom": 55, "cohesive_energy_eV_per_atom": 4.21, "band_gap_eV": 0.0, "states_at_fermi_level_per_eV_per_atom": 0.35, "unenhanced_sommerfeld_coefficient_mJ_per_K2_per_mol_of_atoms": 0.82, "density_g_per_cm3": 4.04, "volume_Å3_per_atom": 15.53, "magnetic_order": "none", "dimensions_of_bonding": 3, "is_polar": false, "nearest_neighbours_Å": {"Rh–Al": 2.51}, "neighbours": {"Rh": "10 Al at 2.51 to 2.64 Å", "Al1": "2 Rh at 2.64 Å and 9 Al at 2.69 to 2.99 Å", "Al2": "1 Rh at 2.51 Å and 10 Al at 2.56 to 2.95 Å", "Al3": "2 Rh at 2.57 and 2.62 Å and 9 Al at 2.68 to 2.99 Å"}, "lowest_mixture_of_other_formulas": [{"formula": "Rh2Al9", "space_group": "P2_1/c", "share_of_atoms": 0.786, "formation_energy_eV_per_atom": -0.517, "structure_is_from": "the Materials Project"}, {"formula": "Al", "share_of_atoms": 0.214}], "energy_above_that_mixture_meV_per_atom": 55}, "structure": {"cell": {"a": 7.476, "b": 6.492, "c": 8.961}, "sites": [["Rh", "4c", 0, 0.0324, 0.25], ["Al", "8e", 0.1838, 0, 0], ["Al", "8f", 0, 0.3591, 0.1], ["Al", "8g", 0.1793, 0.6954, 0.25]], "relaxed_in": "r²SCAN", "before_relaxation": {"source": "a calculated one from the Alexandria database", "space_group": "Cmcm", "cell": {"a": 7.513, "b": 6.697, "c": 8.863}, "sites": [["Rh", "4c", 0, 0.0295, 0.25], ["Al", "8e", 0.1853, 0, 0], ["Al", "8f", 0, 0.3526, 0.0954], ["Al", "8g", 0.1781, 0.6957, 0.25]]}}, "notes_on_the_results": {"notes": ["The relaxed crystal is itself among the listed phases, one from Alexandria.", "No lower state came from starting with parallel or opposed spins."]}, "run_times": {"relaxation_and_ground_state": ["The learned potential PET-MAD, first guess at the structure, which DFT may not use (14 atoms): 17 s on 4 vCPUs (AMD EPYC).", "r²SCAN single point, 6 runs (14 atoms): from 8 s (144 k-points, light settings) to 20 s (144 k-points, spin-polarised, light settings) on 4 vCPUs (AMD EPYC), summing to 77 s.", "r²SCAN single point, 5 runs: from 7 s (14 atoms, 400 k-points) to 13 s (28 atoms, 72 k-points, spin-polarised, light settings) on 16 vCPUs (AMD EPYC), summing to 52 s.", "r²SCAN relaxation, 2 runs (14 atoms): 13 s (400 k-points, 5 steps) and 20 s (192 k-points, 6 steps) on 16 vCPUs.", "r²SCAN single point with band energies (14 atoms, 216 k-points, bands at 202 k-points): 9 s on 16 vCPUs (AMD EPYC).", "Together these used 31 vCPU-minutes."]}}